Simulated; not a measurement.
{"subject": "MgZnO₂ with Si on 12.5% of the Mg sites (2.6×10²¹ cm⁻³)", "series": ["Dopants on 12.5% of the Mg sites of MgZnO₂ (2.6×10²¹ cm⁻³)", "Si on Mg in MgZnO₂"], "host": {"name": "MgZnO₂", "space_group": "Pmc2_1", "conventional_vectors_ang": {"a": [-3.265, 0.0, 0.0], "b": [0.0, 5.614, 0.0], "c": [0.0, 0.0, -5.153]}, "about": "Its lattice was relaxed beforehand in our DFT code, with r²SCAN. It's an ordered model of an alloy whose real crystals are usually disordered.", "conduction_edge_at": "Γ", "valence_edge_at": "Γ"}, "cell": {"about": "One neutral dopant in a periodic cell with the undoped lattice, so the dopants form an ordered array, all of them substitutional, with no pairs, clusters or compensating defects. It doesn't show whether so much can be dissolved, or how much of it would be active in a real sample. In particular, one neutral dopant can't form a negative DX centre by taking another's electron.", "formula": "Mg7Zn8O16Si", "nearest_dopants_apart_ang": 7.6, "vectors_ang": [[0.0, -5.614, 5.153], [0.0, 5.614, 5.153], [-6.529, 0.0, -5.153]]}, "structure": {"method": "r²SCAN in VASP 6.6.1 (our patched build), on a k-mesh of 4×4×4, shifted off Γ, with our own optimiser. PBEsol first relaxed 6 starts with no symmetry in a cell of 64 atoms: the dopant on its site, with its neighbours moved out or in, with a bond broken in either of two ways, and shaken. r²SCAN then relaxed the lowest few there, each with the symmetry that it nearly had, and the best once more with no symmetry and a bond stretched. That search was repeated in a cell of 32 atoms, where free electrons cost more, and its best form, if new, was tried too. The lowest, and up to five others that might be lower at this concentration, were then relaxed in this cell. A form with less symmetry is taken only if it's lower by about 0.03 eV. In r²SCAN, a dopant whose valence differs from the replaced atom's began with a moment, and unless one is given lost it, or was lower without it. A hybrid's own relaxation, which wasn't run, might trap a carrier that this leaves free.", "known_error": "The search can miss a lower form for a dopant with two or more spare electrons. ", "site": "Mg site, beside 4 O", "point_group": "m", "keeps_the_site's_symmetry": true, "dopant's_move_ang": 0.03, "bonds_ang": ["O 1.661", "O 1.661", "O 1.663", "O 1.663"], "the_replaced_atom's_bonds_ang": ["O 1.957", "O 1.957", "O 1.967", "O 1.973"], "atoms_near_the_dopant_ang": ["Si 0.000 0.000 0.000", "O 0.000 -0.053 -1.661", "O 0.000 -1.558 0.576", "O 1.382 0.774 0.506", "O -1.382 0.774 0.506", "Mg 0.000 -1.896 -2.528", "Mg 0.000 -1.871 2.588", "Zn 1.668 0.970 -2.571", "Zn -1.668 0.970 -2.571", "Mg -3.226 -0.008 0.005", "Mg 3.226 -0.008 0.005", "O 0.000 -0.030 3.229", "Zn 1.613 0.922 2.656", "Zn -1.613 0.922 2.656", "Zn 1.601 2.866 0.009", "Zn -1.600 2.866 0.009", "Zn 1.665 -2.833 -0.010", "Zn -1.666 -2.833 -0.010", "O 1.633 -2.799 -1.996", "O -1.633 -2.799 -1.996"]}, "lattice_strain": {"method": "r²SCAN in VASP 6.6.1 (our patched build): the doped cell's stress, less the undoped cell's and corrected for the plane waves' cutoff and the forces left on its atoms, over the host's stiffness. This is the strain that would free the cell, to first order, averaged over the dopant's orientations. It includes the free carriers' own effect. The bands below are at the undoped lattice, and the gap's further change is the undoped host's under this strain, in r²SCAN.", "known_error": "Against measured lattices, for 17 dopants in Si, Ge, diamond, GaAs, GaSb and two oxides, the median error in the strain over the dopants' density was 0.25 Å³, or 9%, with every sign right, which passed our check. In those oxides, Nb's in SrTiO₃ was 1% too large, and Sn's in In₂O₃ 37% too small. It has no layered host.", "mean_linear_strain_percent": 0.446, "by_axis_percent": {"along a": -0.354, "along b": 0.476, "along c": 1.215}, "linear_strain_over_the_dopants'_density_ang3": 1.68, "gap's_further_change_eV": -0.067}, "bands": {"method": "Each method is a self-consistent run in VASP 6.6.1 (our patched build) on the structure above, with a Gaussian smearing of 0.08 eV and no spin–orbit coupling. Our own script unfolds its orbitals by projecting them on the host's Bloch states. A doped cell's band edge is where most of the weight of the host's edge state has gone, so the dopant's own states may lie in the gap beyond it. Where the dopant splits degenerate states, an edge or valley is the mean of those that fold onto one k-point of the cell. Changes are from the same cell with no dopant, and an edge's own shift is against the mean potential at the cores of the host's atoms beyond the dopant's neighbours. A share on an atom is that of the weight within all the atoms' spheres. Carriers count as free where over half of their orbital (or 35%, if that gives a whole number of them) lies on the host's few states nearest the edge, or nearly all on its nearest dozen, and the edge itself holds some. Two filled orbitals that share one such state evenly count as one. The plane waves reach 430 eV, with the PAW files Mg_GW, O_GW, Si_GW and Zn_GW. The undoped host's Fermi surface for that many carriers comes from fine k-meshes of its primitive cell, in the same method, at 0 K, and gives the rigid bands' values. The unfolded band's shift and slope at one pair of k-points then give the values with the dopant, and those with the same carriers in a uniform background in its place. Those points lie away from the array's Bragg planes, on HSE06's surface for the nearest of 0.5, 1, 2 or 3 carriers in the cell. An ordered array also slows an orbital just by mixing in the host's states that it folds nearby, as a random alloy wouldn't. So the slope is divided by that which the same mixture of up to 14 of the nearest would have in the rigid bands. The Fermi level and the edges keep the array's repulsion between those states, except among nearly level ones, whose mean is taken. The optical mass is ne²/ε₀ωp², with ωp unscreened, so a measured plasma edge lies lower by about √ε∞. It has no enhancement by phonons. None of these functionals has the carriers' dynamical screening, which narrows a real doped crystal's gap, and only the hybrid has part of their exchange. The absorption edge is the lowest vertical transition that the carriers don't block, whether or not it's allowed, with no excitons or band tails. The band that holds no carriers is taken to shift as its edge does. The array folds host states near the conduction edge onto each other, and the dopant's self-consistent potential mixes them. The scattering potential is the root-mean-square matrix element between those that first become nearly level, about 1.88 eV from the edge and 0.96 Å⁻¹ apart, times the cell's volume. Where a second band is nearly level at the same wavevector, the mean includes the element with it too, which may be zero by symmetry. In the Born approximation the rate of scattering between them goes as its square. It isn't a mobility, and says nothing of scattering between other states. It's left out where the dopant mixes them strongly with further levels.", "known_error": "The masses missed our check against measured plasma energies: for 10 pairs of host and dopant, HSE06's median error was 32%, and the meta-GGAs' 19 to 34%. In HSE06, Mo in In₂O₃ got no mass, and counts as a miss. P in Ge was within 1%, Sn in In₂O₃ about 10% too light, C in GaAs 45% too heavy, and Nb in SrTiO₃ 65% too light. Two labs' masses for Al in ZnO themselves differ by a factor of 1.8. The rise of the absorption edge, or of the Fermi level over the valence edge, missed our check: for 10 donors in oxides and GaN, HSE06's was always above the measured one, by a median of 0.24 eV, or 82%, and the meta-GGAs' by 0.23 to 0.29 eV. It had the right order in 39 of the 41 pairs of one lab's samples that differ by over 0.05 eV. The gap's narrowing by carriers missed our check: for Si in β-Ga₂O₃ and Zn in GaAs, HSE06 gave only about 12% of that inferred from measurements, and the meta-GGAs about 5%. In our tests on F in ZnO and Al in Si, a cutoff of 620 eV with finer grids moved the meta-GGAs' change of gap, Fermi level and mass by at most 1%. For Al in 54 atoms of Si, a finer k-mesh moved HSE06's by 3%, 1% and under 1%. The array's shape matters. For 147 dopants in two shapes of cell, scaled to one concentration, r²SCAN's change of gap differed by a median of 0.012 eV (28% of it), and for one in ten by over 0.04 eV, or more than its own size. Between two shapes of cell, for 120 donors and acceptors in r²SCAN, the dopant's effect on the Fermi level differed by a median of 0.006 eV (2% of its depth), and for one in ten by over 0.04 eV (9%). Its effect on the mass differed by under 4% of the mass for nine in ten.", "HSE06, a screened hybrid": {"k_mesh": "3×3×3, through Γ", "spin": "It was run without spin.", "outcome": "Each dopant gives 2 free electrons to the host's conduction band, or 5.3×10²¹ cm⁻³.", "undoped_gap_eV": 3.845, "gap_change_eV": -0.539, "conduction_edge": {"shift_eV": -0.741, "weight_kept_percent": 94, "on_the_dopant_percent": 2.3}, "valence_edge": {"shift_eV": -0.201, "weight_kept_percent": 80, "on_the_dopant_percent": 0.2}, "free_electrons": {"with_the_dopant": {"fermi_level_above_the_conduction_edge_eV": 2.279, "fermi_level_above_the_valence_edge_eV": 5.585, "absorption_edge's_rise_eV": 1.765, "optical_mass_in_electron_masses": 0.782, "unscreened_plasma_energy_eV": 3.06}, "undoped_in_a_uniform_background": {"gap_change_eV": -0.514, "fermi_level_above_the_conduction_edge_eV": 2.433, "absorption_edge's_rise_eV": 1.945, "optical_mass_in_electron_masses": 0.653, "unscreened_plasma_energy_eV": 3.34}, "undoped_with_rigid_bands": {"fermi_level_above_the_conduction_edge_eV": 2.234, "absorption_edge's_rise_eV": 2.259, "optical_mass_in_electron_masses": 0.705, "optical_mass_by_axis": {"along a": 0.7, "along b": 0.742, "along c": 0.677}, "unscreened_plasma_energy_eV": 3.22, "states_at_the_fermi_level_per_eV_cm3": 5e+21}}, "band_at_the_fermi_surface": {"slope_over_the_undoped_band's": 0.9, "with_only_the_seven_nearest_put_down_to_the_array": 0.9, "with_the_array's_own_slowing": 0.84, "weight_kept_percent": 85, "on_the_dopant_percent": 1.4, "mostly_in_its_shell": "p", "on_the_replaced_atom_when_undoped_percent": 1.0}, "scattering_potential_for_electrons_eV_ang3": 50.0, "notes": ["The dopant's effect on the Fermi level's depth is uncertain, as another method's note shows."]}, "r²SCAN, a meta-GGA": {"k_mesh": "6×6×6, shifted off Γ", "spin": "It was run without spin.", "outcome": "Each dopant gives 2 free electrons to the host's conduction band, or 5.3×10²¹ cm⁻³.", "undoped_gap_eV": 2.657, "gap_change_eV": -0.173, "conduction_edge": {"shift_eV": -0.36, "weight_kept_percent": 94, "on_the_dopant_percent": 2.2}, "valence_edge": {"shift_eV": -0.187, "weight_kept_percent": 80, "on_the_dopant_percent": 0.2}, "free_electrons": {"with_the_dopant": {"fermi_level_above_the_conduction_edge_eV": 2.08, "fermi_level_above_the_valence_edge_eV": 4.564, "absorption_edge's_rise_eV": 1.93, "optical_mass_in_electron_masses": 0.868, "unscreened_plasma_energy_eV": 2.9}, "undoped_in_a_uniform_background": {"gap_change_eV": -0.126, "fermi_level_above_the_conduction_edge_eV": 2.213, "absorption_edge's_rise_eV": 2.111, "optical_mass_in_electron_masses": 0.736, "unscreened_plasma_energy_eV": 3.15}, "undoped_with_rigid_bands": {"fermi_level_above_the_conduction_edge_eV": 2.176, "absorption_edge's_rise_eV": 2.199, "optical_mass_in_electron_masses": 0.751, "optical_mass_by_axis": {"along a": 0.731, "along b": 0.823, "along c": 0.707}, "unscreened_plasma_energy_eV": 3.12, "states_at_the_fermi_level_per_eV_cm3": 5.3e+21}, "rigid_bands'_change_with_spin_orbit_coupling": {"fermi_level's_depth_eV": 0.0, "optical_mass_percent": 0}}, "band_at_the_fermi_surface": {"slope_over_the_undoped_band's": 0.87, "with_only_the_seven_nearest_put_down_to_the_array": 0.86, "with_the_array's_own_slowing": 0.81, "weight_kept_percent": 86, "on_the_dopant_percent": 1.4, "mostly_in_its_shell": "p", "on_the_replaced_atom_when_undoped_percent": 0.9}, "scattering_potential_for_electrons_eV_ang3": 34.0, "notes": ["The dopant's effect on the Fermi level's depth is uncertain. Against the uniform background it's -0.13 eV by the sampled k-points, but -0.10 eV by the two cells' own k-meshes, of a depth of 2.08 eV."]}, "TASK, a meta-GGA made for band gaps": {"k_mesh": "6×6×6, shifted off Γ", "spin": "It was run without spin.", "outcome": "Each dopant gives 2 free electrons to the host's conduction band, or 5.3×10²¹ cm⁻³.", "undoped_gap_eV": 3.776, "gap_change_eV": -0.397, "conduction_edge": {"shift_eV": -0.584, "weight_kept_percent": 94, "on_the_dopant_percent": 2.2}, "valence_edge": {"shift_eV": -0.187, "weight_kept_percent": 79, "on_the_dopant_percent": 0.2}, "free_electrons": {"with_the_dopant": {"fermi_level_above_the_conduction_edge_eV": 2.01, "fermi_level_above_the_valence_edge_eV": 5.389, "absorption_edge's_rise_eV": 1.648, "optical_mass_in_electron_masses": 0.862, "unscreened_plasma_energy_eV": 2.91}, "undoped_in_a_uniform_background": {"gap_change_eV": -0.345, "fermi_level_above_the_conduction_edge_eV": 2.185, "absorption_edge's_rise_eV": 1.876, "optical_mass_in_electron_masses": 0.713, "unscreened_plasma_energy_eV": 3.2}, "undoped_with_rigid_bands": {"fermi_level_above_the_conduction_edge_eV": 2.098, "absorption_edge's_rise_eV": 2.133, "optical_mass_in_electron_masses": 0.761, "optical_mass_by_axis": {"along a": 0.712, "along b": 0.919, "along c": 0.69}, "unscreened_plasma_energy_eV": 3.1, "states_at_the_fermi_level_per_eV_cm3": 5.3e+21}}, "band_at_the_fermi_surface": {"slope_over_the_undoped_band's": 0.88, "with_only_the_seven_nearest_put_down_to_the_array": 0.88, "with_the_array's_own_slowing": 0.79, "weight_kept_percent": 84, "on_the_dopant_percent": 1.3, "mostly_in_its_shell": "p", "on_the_replaced_atom_when_undoped_percent": 0.7}, "scattering_potential_for_electrons_eV_ang3": 47.0, "notes": ["The dopant's effect on the Fermi level's depth is uncertain. Against the uniform background it's -0.18 eV by the sampled k-points, but -0.12 eV by the two cells' own k-meshes, of a depth of 2.01 eV."]}, "LAK, a meta-GGA made for gaps and bonding": {"k_mesh": "6×6×6, shifted off Γ", "spin": "It was run without spin.", "outcome": "Each dopant gives 2 free electrons to the host's conduction band, or 5.3×10²¹ cm⁻³.", "undoped_gap_eV": 2.852, "gap_change_eV": -0.148, "conduction_edge": {"shift_eV": -0.335, "weight_kept_percent": 94, "on_the_dopant_percent": 2.3}, "valence_edge": {"shift_eV": -0.186, "weight_kept_percent": 80, "on_the_dopant_percent": 0.2}, "free_electrons": {"with_the_dopant": {"fermi_level_above_the_conduction_edge_eV": 2.064, "fermi_level_above_the_valence_edge_eV": 4.768, "absorption_edge's_rise_eV": 1.937, "optical_mass_in_electron_masses": 0.864, "unscreened_plasma_energy_eV": 2.91}, "undoped_in_a_uniform_background": {"gap_change_eV": -0.077, "fermi_level_above_the_conduction_edge_eV": 2.2, "absorption_edge's_rise_eV": 2.144, "optical_mass_in_electron_masses": 0.727, "unscreened_plasma_energy_eV": 3.17}, "undoped_with_rigid_bands": {"fermi_level_above_the_conduction_edge_eV": 2.173, "absorption_edge's_rise_eV": 2.194, "optical_mass_in_electron_masses": 0.74, "optical_mass_by_axis": {"along a": 0.721, "along b": 0.81, "along c": 0.7}, "unscreened_plasma_energy_eV": 3.14, "states_at_the_fermi_level_per_eV_cm3": 5.2e+21}}, "band_at_the_fermi_surface": {"slope_over_the_undoped_band's": 0.86, "with_only_the_seven_nearest_put_down_to_the_array": 0.85, "with_the_array's_own_slowing": 0.8, "weight_kept_percent": 86, "on_the_dopant_percent": 1.4, "mostly_in_its_shell": "p", "on_the_replaced_atom_when_undoped_percent": 0.9}, "scattering_potential_for_electrons_eV_ang3": 35.0, "notes": ["The dopant's effect on the Fermi level's depth is uncertain. Against the uniform background it's -0.14 eV by the sampled k-points, but -0.09 eV by the two cells' own k-meshes, of a depth of 2.06 eV."]}, "agreement": "The methods agree on the number of free carriers. At the undoped lattice the gap narrows in HSE06, r²SCAN, TASK and LAK. Against the rigid bands', the optical mass rises in HSE06, r²SCAN, TASK and LAK."}, "repeat_in_a_second_code": {"method": "This case was drawn to be run in PBEsol in both VASP and Quantum ESPRESSO 7.5 (PseudoDojo's norm-conserving potentials, at 90 Ry), on the same structure and k-points. That tests the programs and potentials, and not the functional or our unfolding, since both take VASP's weights. Nor are these strains predictions, as the atoms aren't at rest in PBEsol.", "gap_change_eV": {"VASP": -0.146, "Quantum ESPRESSO": -0.143, "difference_percent": 2}, "conduction_band's_slope_over_the_undoped_one's": {"VASP": 0.874, "Quantum ESPRESSO": 0.873, "difference_percent": 0}, "scattering_potential_for_electrons_eV_ang3": {"VASP": 29, "Quantum ESPRESSO": 29, "difference_percent": 0}, "linear_strain_over_the_dopants'_density_ang3": {"VASP": 1.67, "Quantum ESPRESSO": 1.56, "difference_percent": -7}}, "run_times": ["PBEsol bands of the doped cell in Quantum ESPRESSO (32 atoms): 362 s on 32 vCPUs (Intel Xeon).", "PBEsol bands of the undoped cell in Quantum ESPRESSO (32 atoms): 357 s on 32 vCPUs (AMD EPYC)."]}